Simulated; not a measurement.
{"material": "amorphous SiO₂/largely crystalline HfO₂ with an oxide layer of 75% Na and 25% In", "family": "dipole layers between amorphous silica and largely crystalline hafnia", "design": {"dopant": "In", "codopant": "Na", "share": 75}, "added_cations_1e14_per_cm2": {"In": 1.81, "Na": 5.44}, "method": "Learned potentials made this structure. NEP89 quenched the two films, and PET-MAD relaxed them, and then, with every mass set to 25 u, melted the middle of the stack at 5000 K, held it at 3200 K for 4.5 ps, cooled it to 1400 K in 9 ps and then to 100 K, and relaxed it. r²SCAN at 500 eV (PAW, Γ point, dipole correction) then relaxed it for up to 12 steps, towards 0.12 eV/Å. Atoms tagged 0 stayed where the potentials put them, and those tagged 2 moved as one body. The undoped stacks' and crystalline oxides' values were calculated beforehand in the DFT code, with the same PAW files. A threshold shift is the vacuum step of a blank, which is the same stack with a layer of HfO₂, less this stack's.", "check_against_measurements": "This method missed its check: for six elements, differences between mean shifts were 0.32 V off, where 0.25 was allowed and predicting no change gives 0.44. That supports a large change's direction, and not its size. The other quantities are unchecked. No measured shift was compared for In. No measured shift was compared for Na.", "limits": "There is no silicon channel, gate metal or fixed charge, and the layer was put at the interface by hand. The potentials have no explicit long-range electrostatics. PET-MAD's energies favour large dipoles more than r²SCAN's do, so it probably exaggerates differences between layers. The slab's free faces can set its gap. The melt's height is fixed by an assumed volume for each oxide, which the added thickness mostly repeats.", "note": "This is one small glass. Its step scatters from glass to glass by 0.6 to 1.2 V, depending on the layer, so only the mean of many is a prediction. A state's shares are as the DFT code divides it among the atoms, and another division would give other shares.", "zero_of_the_shifts": "The blank only adds HfO₂ to HfO₂, which should shift nothing, yet its vacuum step lies 0.26 ± 0.05 V from that of the stack with no layer, for an unknown cause. So the zero of these shifts is unsure by about that much, and those from the blank were mostly more negative than the measured ones.", "threshold_shift_of_all_cells_V": {"mean": -1.382, "standard_error": 0.087, "cells": 126, "mean_from_the_stack_with_no_layer": -1.115}, "r2SCAN": {"vacuum_step_hafnia_less_silica_eV": -0.004, "slab_gap_eV": 3.879, "highest_filled_state_shares": {"O": 0.96, "Si": 0.0, "Hf": 0.04, "Na": 0.0, "In": 0.0}, "lowest_empty_state_shares": {"O": 0.61, "Si": 0.07, "Hf": 0.08, "Na": 0.1, "In": 0.14}, "threshold_shift_V": -1.902, "largest_force_left_eV_per_angstrom": 0.099, "dopants": {"In": {"effective_coordination_number": 4.02, "oxygen_bond_angstrom": 2.064, "share_of_its_oxygens_on_Si": 0.38, "share_of_its_oxygens_on_Hf": 0.62}, "Na": {"effective_coordination_number": 4.11, "oxygen_bond_angstrom": 2.375, "share_of_its_oxygens_on_Si": 0.42, "share_of_its_oxygens_on_Hf": 0.69}}, "Si_O_Si_bridges": 44, "oxygens_on_one_Si": 8, "O_O_bonds": 0}, "structure_from_the_learned_potentials": {"cell_angstrom": [10.5, 10.5, 28.0], "elements": "O O O O O Si O Si O O O O Si O Si O Si O Si O O O O Si O Si Si Si O Si O O O Si O Si Si O Si Si O O Si O O Si O Si O O O O O O O Si Si O O O O Si O O O O O O Si O O Si O Hf O O O O Hf Hf O O Hf O O Hf O O Hf O Hf O O O O O Hf O Hf O O O O O O O Hf O O O Hf Hf Hf O O Hf O Hf Hf O O O Hf Hf Hf O O O O O O Hf Hf Hf O O Hf O O O O O O Hf Na Na In Na O O Na O Na O Na O In O", "tags": "00010111010101100110000000010110111000000010110111001100010111111011110112222121121122112121222212112222122121122112121222111122211211121111121211111111111111", "positions_angstrom": [[1.98, 3.914, 7.799], [7.871, 2.614, 7.917], [5.545, 5.747, 6.421], [5.132, 7.854, 10.133], [4.013, 0.08, 5.841], [1.866, 2.376, 11.125], [4.637, 5.274, 10.405], [0.628, 5.022, 11.502], [9.98, 6.447, 5.039], [7.755, 3.443, 14.825], [4.756, 4.007, 8.188], [7.186, 1.226, 11.712], [0.583, 4.335, 8.528], [7.032, 9.664, 9.858], [3.236, 0.001, 12.097], [0.914, 9.46, 8.778], [7.845, 2.907, 6.302], [0.736, 3.351, 11.779], [1.957, 0.072, 9.367], [8.814, 4.104, 5.78], [8.344, 1.584, 5.466], [6.611, 7.559, 8.098], [1.002, 4.284, 5.385], [5.262, 9.753, 6.457], [1.362, 9.98, 6.264], [8.335, 0.04, 5.989], [10.143, 5.045, 5.879], [8.712, 9.666, 13.448], [5.351, 8.254, 5.833], [6.511, 3.833, 13.87], [8.973, 9.915, 11.815], [2.798, 0.661, 8.092], [9.55, 5.381, 11.808], [7.973, 0.135, 10.777], [4.762, 0.489, 11.906], [9.176, 7.733, 5.677], [5.084, 4.227, 6.619], [10.095, 8.07, 6.974], [2.203, 3.553, 6.211], [0.196, 9.522, 7.33], [6.27, 3.27, 6.051], [4.989, 9.603, 8.044], [5.69, 1.803, 11.848], [9.394, 0.018, 7.244], [8.846, 1.096, 9.823], [4.441, 3.793, 9.784], [2.123, 1.965, 5.906], [5.603, 6.482, 10.908], [9.728, 8.527, 13.944], [5.442, 2.731, 10.524], [6.756, 10.362, 6.328], [8.835, 9.25, 5.06], [5.25, 6.722, 12.436], [3.043, 9.361, 13.205], [10.26, 2.956, 8.701], [2.582, 0.539, 6.493], [6.294, 7.138, 6.55], [2.783, 9.874, 10.608], [7.734, 7.048, 5.87], [7.218, 4.403, 12.518], [8.291, 3.695, 10.267], [8.088, 4.938, 11.28], [7.188, 6.136, 10.638], [1.707, 5.824, 12.291], [1.226, 1.322, 10.079], [10.331, 5.324, 7.482], [2.988, 3.245, 10.323], [0.812, 5.159, 9.879], [8.794, 2.577, 9.211], [5.575, 2.622, 13.259], [3.7, 4.014, 5.802], [5.965, 8.728, 9.044], [8.618, 4.178, 18.036], [1.789, 7.323, 21.433], [5.286, 0.64, 22.961], [0.038, 0.953, 21.135], [5.285, 3.447, 22.899], [0.172, 2.172, 17.007], [8.789, 2.072, 21.428], [1.744, 0.85, 17.493], [8.288, 8.746, 16.627], [1.786, 0.64, 22.956], [1.849, 6.274, 17.351], [6.194, 4.056, 17.17], [5.29, 8.7, 22.907], [5.29, 7.324, 21.438], [2.809, 10.247, 16.123], [3.965, 5.198, 18.237], [3.539, 9.988, 22.532], [1.863, 7.397, 19.27], [0.04, 9.99, 22.531], [6.682, 6.548, 17.212], [3.538, 0.954, 21.141], [8.789, 5.887, 22.958], [5.284, 5.886, 22.961], [7.042, 8.732, 20.956], [3.379, 3.378, 18.748], [0.038, 6.206, 21.139], [7.088, 2.676, 18.436], [4.689, 7.449, 15.075], [1.787, 5.886, 22.954], [3.538, 6.207, 21.138], [1.785, 3.447, 22.894], [7.038, 6.208, 21.146], [3.212, 2.244, 17.155], [3.532, 3.476, 20.944], [0.036, 4.736, 22.523], [5.338, 7.419, 19.375], [0.038, 8.727, 20.953], [2.132, 9.92, 18.849], [10.358, 3.26, 18.677], [3.534, 4.737, 22.525], [5.287, 2.072, 21.432], [1.686, 2.153, 19.281], [3.434, 7.602, 17.158], [7.04, 9.99, 22.537], [5.213, 2.444, 19.251], [1.787, 2.072, 21.425], [7.018, 8.246, 18.241], [1.792, 8.698, 22.902], [8.787, 3.448, 22.897], [0.033, 3.478, 20.94], [9.724, 7.405, 15.589], [2.981, 8.565, 15.158], [0.198, 8.68, 18.866], [8.836, 2.029, 19.35], [7.036, 3.481, 20.946], [7.038, 0.957, 21.147], [8.79, 8.699, 22.91], [5.612, 4.908, 14.672], [9.041, 0.526, 14.312], [7.036, 4.737, 22.53], [4.788, 5.712, 16.45], [3.809, 8.702, 18.818], [8.766, 7.933, 19.29], [8.793, 0.641, 22.958], [7.937, 4.94, 16.222], [1.373, 7.501, 15.39], [7.978, 6.506, 14.859], [1.405, 4.538, 18.273], [2.916, 5.278, 15.846], [3.547, 8.73, 20.951], [0.08, 7.278, 17.495], [8.79, 7.326, 21.438], [3.528, 5.476, 13.54], [6.125, 5.31, 19.241], [6.413, 7.47, 13.969], [5.016, 0.847, 16.636], [2.434, 1.424, 12.327], [7.142, 9.297, 13.575], [2.662, 7.596, 11.329], [7.255, 1.303, 17.101], [1.182, 3.774, 15.646], [9.92, 5.37, 15.921], [9.118, 2.401, 13.116], [5.448, 9.566, 18.038], [8.884, 0.341, 16.376], [10.479, 10.151, 17.508]]}, "structure_after_r2SCAN": {"cell_angstrom": [10.5, 10.5, 28.0], "elements": "O O O O O Si O Si O O O O Si O Si O Si O Si O O O O Si O Si Si Si O Si O O O Si O Si Si O Si Si O O Si O O Si O Si O O O O O O O Si Si O O O O Si O O O O O O Si O O Si O Hf O O O O Hf Hf O O Hf O O Hf O O Hf O Hf O O O O O Hf O Hf O O O O O O O Hf O O O Hf Hf Hf O O Hf O Hf Hf O O O Hf Hf Hf O O O O O O Hf Hf Hf O O Hf O O O O O O Hf Na Na In Na O O Na O Na O Na O In O", "tags": "00010111010101100110000000010110111000000010110111001100010111111011110112222121121122112121222212112222122121122112121222111122211211121111121211111111111111", "positions_angstrom": [[1.98, 3.914, 7.799], [7.871, 2.614, 7.917], [5.545, 5.747, 6.421], [5.13, 7.828, 10.117], [4.013, 0.08, 5.841], [1.887, 2.359, 11.126], [4.67, 5.24, 10.398], [0.628, 5.004, 11.505], [9.98, 6.447, 5.039], [7.705, 3.343, 14.758], [4.756, 4.007, 8.188], [7.204, 1.19, 11.671], [0.583, 4.335, 8.528], [7.038, 9.655, 9.816], [3.252, -0.042, 12.059], [0.914, 9.46, 8.778], [7.845, 2.907, 6.302], [0.765, 3.338, 11.782], [1.953, 0.071, 9.365], [8.814, 4.104, 5.78], [8.344, 1.584, 5.466], [6.611, 7.559, 8.098], [1.002, 4.284, 5.385], [5.262, 9.753, 6.457], [1.362, 9.98, 6.264], [8.335, 0.04, 5.989], [10.143, 5.045, 5.879], [8.712, 9.578, 13.337], [5.351, 8.254, 5.833], [6.469, 3.757, 13.808], [9.021, 9.875, 11.722], [2.798, 0.661, 8.092], [9.548, 5.341, 11.814], [7.994, 0.107, 10.736], [4.78, 0.421, 11.825], [9.176, 7.733, 5.677], [5.084, 4.227, 6.619], [10.095, 8.07, 6.974], [2.203, 3.553, 6.211], [0.196, 9.522, 7.33], [6.27, 3.27, 6.051], [4.989, 9.603, 8.044], [5.698, 1.74, 11.786], [9.394, 0.018, 7.244], [8.848, 1.084, 9.779], [4.456, 3.766, 9.78], [2.123, 1.965, 5.906], [5.611, 6.464, 10.909], [9.7, 8.41, 13.803], [5.448, 2.664, 10.459], [6.756, 10.362, 6.328], [8.835, 9.25, 5.06], [5.233, 6.699, 12.424], [3.043, 9.3, 13.135], [10.26, 2.956, 8.701], [2.582, 0.539, 6.493], [6.294, 7.138, 6.55], [2.789, 9.856, 10.569], [7.734, 7.048, 5.87], [7.186, 4.341, 12.469], [8.291, 3.696, 10.245], [8.084, 4.922, 11.279], [7.201, 6.135, 10.64], [1.707, 5.823, 12.269], [1.227, 1.323, 10.073], [10.331, 5.324, 7.482], [2.998, 3.239, 10.32], [0.801, 5.149, 9.878], [8.796, 2.574, 9.209], [5.538, 2.555, 13.183], [3.7, 4.014, 5.802], [5.958, 8.719, 9.046], [8.535, 4.058, 17.957], [1.688, 7.164, 21.297], [5.186, 0.481, 22.825], [-0.062, 0.795, 20.998], [5.185, 3.288, 22.762], [0.071, 2.044, 16.875], [8.689, 1.914, 21.292], [1.644, 0.72, 17.379], [8.191, 8.63, 16.464], [1.686, 0.482, 22.82], [1.744, 6.131, 17.239], [6.124, 3.944, 17.064], [5.189, 8.542, 22.771], [5.189, 7.165, 21.301], [2.701, 10.125, 16.008], [3.878, 5.058, 18.141], [3.439, 9.83, 22.396], [1.762, 7.248, 19.141], [-0.06, 9.832, 22.394], [6.626, 6.432, 17.074], [3.437, 0.796, 21.004], [8.688, 5.729, 22.822], [5.183, 5.728, 22.824], [6.942, 8.573, 20.819], [3.269, 3.24, 18.63], [-0.062, 6.048, 21.002], [6.99, 2.541, 18.324], [4.641, 7.355, 15.016], [1.686, 5.728, 22.818], [3.437, 6.048, 21.002], [1.684, 3.289, 22.757], [6.937, 6.049, 21.009], [3.088, 2.141, 17.016], [3.431, 3.318, 20.807], [-0.065, 4.578, 22.387], [5.254, 7.276, 19.223], [-0.063, 8.569, 20.816], [2.044, 9.777, 18.716], [10.264, 3.116, 18.559], [3.434, 4.578, 22.388], [5.186, 1.914, 21.295], [1.585, 1.994, 19.147], [3.324, 7.471, 17.046], [6.939, 9.831, 22.4], [5.109, 2.292, 19.103], [1.686, 1.913, 21.289], [6.932, 8.129, 18.107], [1.691, 8.54, 22.766], [8.686, 3.29, 22.761], [-0.067, 3.319, 20.804], [9.684, 7.291, 15.452], [2.921, 8.442, 15.078], [0.114, 8.554, 18.747], [8.744, 1.87, 19.206], [6.936, 3.322, 20.809], [6.938, 0.799, 21.011], [8.689, 8.541, 22.774], [5.554, 4.818, 14.589], [9.035, 0.416, 14.225], [6.936, 4.579, 22.393], [4.71, 5.576, 16.374], [3.724, 8.564, 18.694], [8.672, 7.797, 19.139], [8.692, 0.482, 22.822], [7.891, 4.844, 16.156], [1.316, 7.377, 15.237], [7.959, 6.37, 14.735], [1.321, 4.389, 18.16], [2.85, 5.156, 15.738], [3.446, 8.572, 20.815], [0.009, 7.198, 17.345], [8.689, 7.168, 21.302], [3.513, 5.399, 13.483], [6.048, 5.173, 19.119], [6.392, 7.439, 13.983], [4.905, 0.753, 16.514], [2.467, 1.389, 12.305], [7.136, 9.215, 13.396], [2.682, 7.597, 11.365], [7.145, 1.183, 16.974], [1.157, 3.62, 15.552], [9.892, 5.247, 15.846], [9.095, 2.34, 13.136], [5.342, 9.437, 17.898], [8.794, 0.232, 16.279], [10.374, 10.038, 17.417]]}, "run_times": ["melt and quench of 2 cells with the learned potential PET-MAD, 64 runs (158 atoms): 2,750 to 7,012 s each on 4 vCPUs (AMD EPYC, Intel Xeon).", "r²SCAN relaxation, 126 runs (158 atoms): 117 to 786 s each on 16 vCPUs (AMD EPYC, Intel Xeon).", "HSE06 single point, 4 runs (158 atoms): 365 to 646 s each on 16 vCPUs (AMD EPYC)."]}